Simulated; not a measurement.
{"formula": "GaAl3N4", "space_group": "Pmn2_1", "property": "point defect", "of": {"defect": "Ga on Al's site", "site": ["Al", "4b", 0.2499, 0.3339, 0.4995]}, "method": {"name": "HSE06 supercell at one k-point, with the atoms held where r²SCAN left them after a search in PBEsol, and corrected for its size", "program": "VASP 6.6.1, with our DFT code for the band gap and the permittivities, and pydefect 0.10.1 for the correction", "known_error": "This sort of defect wasn't checked systematically, but donors' levels deeper than 0.1 eV were 0.3 eV from measured ones on average, and anion vacancies' 0.5 eV."}, "notes": ["VASP then ran HSE06 on one of the defect's structures and on the perfect cell, with the atoms held. Those are the states that were stable in r²SCAN or might become so, and the hybrid hasn't tested any other charge. The valence-band top is the perfect cell's highest level, moved by r²SCAN's step from its k-point to the true top, and the gap of 5.0 eV is HSE06's by our DFT code.", "An electron that might trap itself beside it wasn't sought. Only the nearest neighbours are listed, so longer bonds may be left out.", "The remaining notes are on the crystal's structure and ground state.", "The gap in r²SCAN is typically 20 to 30% too narrow, by our tests."], "caution": "Some of these results are doubtful; see the notes after them.", "structure": {"cell": {"a": 6.248, "b": 5.41, "c": 5.039}, "sites": [["Ga", "2a", 0, 0.1661, 0], ["Al", "2a", 0, 0.8314, 0.4996], ["Al", "4b", 0.2499, 0.3339, 0.4995], ["N", "2a", 0, 0.1651, 0.3899], ["N", "2a", 0, 0.8248, 0.876], ["N", "4b", 0.2444, 0.6631, 0.3758]], "relaxed_in": "r²SCAN", "starting_structure": "a calculated one from the Alexandria database"}, "values": {"host_band_gap_eV": 4.96, "stable_charges": [0], "transition_levels": []}, "ground_state": {"method": "r²SCAN", "program": "our DFT code", "energy_above_hull_meV_per_atom": 2, "magnetic_order": "none"}, "notes_on_the_results": {"notes": ["Charges from +2 to −2 were calculated, in a supercell of 64 atoms whose images lie 9.7 Å apart. There, at one mean-value k-point, away from Γ, VASP relaxed 15 defect structures with PBEsol, and then, with r²SCAN, the best at each charge that the defect held. A relaxation stops, often at its first step in the second functional, once it is predicted to gain under 4 meV more in the first or 8 meV in the second, and that gain is counted. One that runs out of steps may have up to 50 meV left. The size correction (after Kumagai and Oba) uses a static permittivity of 8.1 to 9.4 by axis. Of two sites it is on the one that is lowest at a charge of 0, by 0.02 eV in PBEsol. Its other charges were started only there, and on another site its levels may differ.", "The defect is neutral at every Fermi level, with no level found in the gap. No positive state was found to be stable in the gap. No negative state was found to be stable in the gap.", "Counting from the valence-band top, the study from r²SCAN's energies, in the same gap, has no level in the gap.", "At a charge of 0, it has 4 N at 1.96 Å, where Al had 4 N at 1.89 Å.", "HSE06 often makes so wide a gap too narrow, by a few tenths of an eV or, in the widest, by over 2 eV, so levels may lie further from one edge or both than is given, and one just inside the true gap may be missed."]}, "run_times": {"this_property": ["Our DFT code, r²SCAN single point (16 atoms, 54 k-points): 5 s on 4 vCPUs (AMD EPYC).", "Our DFT code, HSE06 single point (16 atoms, 36 k-points): 19 s on 16 vCPUs (AMD EPYC).", "Our DFT code, r²SCAN single point with band energies (16 atoms, 108 k-points, bands at 4 k-points): 7 s on 4 vCPUs (AMD EPYC).", "Our DFT code, r²SCAN DFPT Γ-point phonons, permittivity and Born charges with their ground state (16 atoms, 54 k-points, further k-points of its own for the field's response): 25 s on 16 vCPUs (AMD EPYC).", "pydefect, finite-size charge corrections, 16 runs: 2 to 3 s each on 4 vCPUs (AMD EPYC), summing to 36 s.", "Its runs, timed or not, include those on the perfect crystal, and the semilocal search for the defect's structures."]}}